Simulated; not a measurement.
{"formula": "Bi2In4S9", "space_group": "P-3c1", "property": "point defect", "of": {"defect": "interstitial In"}, "method": {"name": "HSE06 supercell at one k-point, with the atoms held where r²SCAN left them after a search in PBEsol, and corrected for its size", "program": "VASP 6.6.1, with our DFT code for the band gap and the permittivities, and pydefect 0.10.1 for the correction"}, "notes": ["Charges from +3 to −1 were calculated, in a supercell of 90 atoms whose images lie 11.7 Å apart. There, at one mean-value k-point, away from Γ, VASP relaxed twelve defect structures with PBEsol, and then, with r²SCAN, the best at each charge that the defect held. A relaxation stops, often at its first step in the second functional, once it is predicted to gain under 4 meV more in the first or 8 meV in the second, and that gain is counted. One that runs out of steps may have up to 50 meV left. The size correction (after Kumagai and Oba) uses a static permittivity of 25 to 29 by axis.", "Only its likeliest places were calculated, so a lower one may have been missed. Only the nearest neighbours are listed, so longer bonds may be left out.", "The remaining notes are on the crystal's structure and ground state.", "Without spin–orbit coupling, the gap in r²SCAN of a compound of Pb, Bi or Po can be far wider than the real one, as it is in PbTe and Bi₂Te₃.", "With spin–orbit coupling a gap in r²SCAN is usually too narrow, so it needn't be nearer the real one than the gap without."], "caution": "The crystal's structure or ground state is in some doubt; see the notes after the results.", "structure": {"cell": {"a": 6.765, "c": 18.208}, "sites": [["Bi", "4c", 0, 0, 0.146], ["In", "4d", "1/3", "2/3", 0.0199], ["In", "4d", "1/3", "2/3", 0.3154], ["S", "6f", 0.32, 0, 0.25], ["S", "12g", 0.0343, 0.3829, 0.919]], "relaxed_in": "r²SCAN", "starting_structure": "a calculated one from the Alexandria database"}, "values": {"host_band_gap_eV": 1.95, "stable_charges": null, "transition_levels": [{"charges": "+3/+1", "above_valence_band_eV": null, "below_conduction_band_eV": null}, {"charges": "+1/0", "above_valence_band_eV": null, "below_conduction_band_eV": null}]}, "ground_state": {"method": "r²SCAN", "program": "our DFT code", "energy_above_hull_meV_per_atom": 54, "magnetic_order": "none"}, "notes_on_the_results": {"notes": ["VASP then ran HSE06 on four of the defect's structures and on the perfect cell, with the atoms held. Those are the states that were stable in r²SCAN or might become so, and the hybrid hasn't tested any other charge. The valence-band top is the perfect cell's highest level, moved by r²SCAN's step from its k-point to the true top, and the gap of 2.0 eV is HSE06's by our DFT code. These values leave out spin–orbit coupling, which narrows the ground state's gap by 0.22 eV.", "As the Fermi level rises through the gap, the defect's charge seems to go from +3 to +1, then 0. (+3/+1) isn't settled: at a charge of +2, the search for a trapped electron found only one that has at most a quarter of its orbital on any one atom, and whose depth this method can't give. Such a carrier can still be a small polaron that one atom shares with its neighbours. By r²SCAN or r²SCAN+rVV10, with the self-interaction taken out, most that we examined had over two thirds of their orbital on seven atoms. Whatever that state's energy, the charges +3 and +1 cross 1.54 eV above the valence-band top and 0.41 eV below the conduction-band bottom. The charge of +1 may not be stable at all, since the state at a charge of +2 may lie lower. (+1/0) isn't settled: at a charge of 0, its electron might trap itself in so polar a crystal, and no distortion that would trap it was calculated. It isn't known whether the defect can turn negative.", "Counting from the valence-band top, the study from r²SCAN's energies, in the same gap, has (+3/+1) unsettled at 1.42 eV; (+1/0) not settled.", "At a charge of +3, it has 6 S at 2.62 to 2.67 Å and 1 In at 3.14 Å. At a charge of +1, it has 6 S at 2.65 to 2.69 Å and 2 In at 3.21 Å.", "These further numbers aren't settled. By HSE06's own states, at +3, +1, 0 and −1, (+1/0) lies 0.01 eV inside the conduction band. The energy of an electron in a wide orbital depends on the cell. At its one k-point, the perfect crystal's lowest empty level lies 0.33 eV above the conduction-band bottom, and the electron gains up to 0.06 eV by exchange with itself.", "The remaining notes are on the crystal's structure and ground state.", "Another structure of this formula, a measured one (COD 2107395) in space group P2_1/m, lies 48 meV per atom below the crystal.", "The ground state's band edges weren't searched for again with spin–orbit coupling, so its gap with that may be too wide."], "on_the_method": {"known_error": "This sort of defect wasn't checked systematically, but donors' levels deeper than 0.1 eV were 0.3 eV from measured ones on average, and anion vacancies' 0.5 eV."}}, "run_times": {"this_property": ["Our DFT code, r²SCAN single point (30 atoms, 36 k-points): 20 s on 4 vCPUs (AMD EPYC).", "Our DFT code, HSE06 single point with band energies (30 atoms, 36 k-points, bands at 2 k-points): 3.6 min on 32 vCPUs (AMD EPYC).", "Our DFT code, r²SCAN single point with band energies (30 atoms, 36 k-points, bands at 4 k-points): 18 s on 16 vCPUs (AMD EPYC).", "Our DFT code, r²SCAN DFPT Γ-point phonons, permittivity and Born charges with their ground state (30 atoms, 36 k-points, further k-points of its own for the field's response): 2.3 min on 16 vCPUs (AMD EPYC).", "pydefect, finite-size charge corrections, 28 runs: 2 to 5 s each on 4 vCPUs (AMD EPYC), summing to 80 s.", "Its runs, timed or not, include those on the perfect crystal, and the semilocal search for the defect's structures."]}}